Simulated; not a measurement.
{"subject": "β-Ga₂O₃ with Cl on 2.78% of the O sites (1.6×10²¹ cm⁻³)", "series": ["Dopants on 2.78% of the O sites of β-Ga₂O₃ (1.6×10²¹ cm⁻³)", "Cl on O in β-Ga₂O₃"], "host": {"name": "β-Ga₂O₃", "space_group": "C2/m", "conventional_vectors_ang": {"a": [12.256, 0.0, 0.005], "b": [0.0, 3.04, 0.0], "c": [-1.389, 0.0, 5.641]}, "about": "Its lattice was relaxed beforehand in our DFT code, with r²SCAN.", "conduction_edge_at": "Γ", "valence_edge_at": "a point 0.70 Å⁻¹ from Γ"}, "cell": {"about": "One neutral dopant in a periodic cell with the undoped lattice, so the dopants form an ordered array, all of them substitutional, with no pairs, clusters or compensating defects. It doesn't show whether so much can be dissolved, or how much of it would be active in a real sample. In particular, one neutral dopant can't form a negative DX centre by taking another's electron.", "formula": "Ga24O35Cl", "nearest_dopants_apart_ang": 8.7, "vectors_ang": [[4.74, 4.56, 5.643], [-4.74, 4.56, -5.643], [-7.517, 4.56, 5.638]]}, "structure": {"method": "r²SCAN in VASP 6.6.1 (our patched build), on a k-mesh of 3×3×3, through Γ, with our own optimiser. PBEsol first relaxed 8 starts with no symmetry in a cell of 60 atoms: the dopant on each of the 3 distinct sites, and on the best one or two, with its neighbours moved out or in, with a bond broken in either of two ways, and shaken. r²SCAN then relaxed the lowest few there, each with the symmetry that it nearly had, and the best once more with no symmetry and a bond stretched. A form with less symmetry is taken only if it's lower by about 0.03 eV. In r²SCAN, a dopant whose valence differs from the replaced atom's began with a moment, and unless one is given lost it, or was lower without it. A hybrid's own relaxation, which wasn't run, might trap a carrier that this leaves free.", "site": "O 4i, beside 3 Ga (1 of them tetrahedral)", "point_group": "m", "keeps_the_site's_symmetry": true, "dopant's_move_ang": 0.39, "bonds_ang": ["Ga 2.292", "Ga 2.376", "Ga 2.376"], "the_replaced_atom's_bonds_ang": ["Ga 1.836", "Ga 1.945", "Ga 1.945"], "atoms_near_the_dopant_ang": ["Cl 0.000 0.000 0.000", "Ga -0.990 0.000 -2.066", "Ga -0.713 1.642 1.561", "Ga -0.713 -1.642 1.561", "O 2.166 1.540 -0.974", "O 2.166 -1.540 -0.974", "O -0.837 0.000 2.754", "O 1.213 1.531 2.127", "O 1.213 -1.531 2.127", "O 0.607 0.000 -2.931", "O -1.823 1.577 -1.813", "O -1.823 -1.577 -1.813", "O -0.281 3.043 0.292", "O -0.281 -3.043 0.291", "Ga 2.578 1.544 0.825", "Ga 2.578 -1.544 0.825", "O -2.547 -1.522 1.056", "O -2.547 1.522 1.056", "Ga 2.460 0.000 -2.126", "Ga -0.741 3.046 -1.490", "Ga -0.741 -3.046 -1.490", "Ga -3.566 0.000 0.809", "Ga 1.086 0.000 3.509", "O 3.546 0.000 1.118", "O -4.041 0.000 -0.961", "O 0.561 3.020 -2.824", "O 0.561 -3.020 -2.824"], "other_forms": [{"energy_over_it_eV": 0.65, "site": "O 4i, beside 4 Ga", "point_group": "m", "keeps_the_site's_symmetry": true, "dopant's_move_ang": 0.35, "bonds_ang": ["Ga 2.346", "Ga 2.419", "Ga 2.419", "Ga 2.450"]}, {"energy_over_it_eV": 0.82, "site": "O 4i, beside 3 Ga (2 of them tetrahedral)", "point_group": "m", "keeps_the_site's_symmetry": true, "dopant's_move_ang": 0.14, "bonds_ang": ["Ga 2.251", "Ga 2.251", "Ga 2.319"]}]}, "lattice_strain": {"method": "r²SCAN in VASP 6.6.1 (our patched build): the doped cell's stress, less the undoped cell's and corrected for the plane waves' cutoff and the forces left on its atoms, over the host's stiffness. This is the strain that would free the cell, to first order, averaged over the dopant's orientations. It includes the free carriers' own effect. The bands below are at the undoped lattice, and the gap's further change is the undoped host's under this strain, in r²SCAN.", "known_error": "Against measured lattices, for 17 dopants in Si, Ge, diamond, GaAs, GaSb and two oxides, the median error in the strain over the dopants' density was 0.25 Å³, or 9%, with every sign right, which passed our check. In those oxides, Nb's in SrTiO₃ was 1% too large, and Sn's in In₂O₃ 37% too small. It has no layered host.", "mean_linear_strain_percent": 0.84, "by_axis_percent": {"along a": 0.785, "along b": 0.735, "normal to a and b": 1.002}, "linear_strain_over_the_dopants'_density_ang3": 5.3, "gap's_further_change_eV": -0.202}, "bands": {"method": "Each method is a self-consistent run in VASP 6.6.1 (our patched build) on the structure above, with a Gaussian smearing of 0.08 eV and no spin–orbit coupling. Our own script unfolds its orbitals by projecting them on the host's Bloch states. A doped cell's band edge is where most of the weight of the host's edge state has gone, so the dopant's own states may lie in the gap beyond it. Where the dopant splits degenerate states, an edge or valley is the mean of those that fold onto one k-point of the cell. Changes are from the same cell with no dopant, and an edge's own shift is against the mean potential at the cores of the host's atoms beyond the dopant's neighbours. A share on an atom is that of the weight within all the atoms' spheres. Carriers count as free where over half of their orbital (or 35%, if that gives a whole number of them) lies on the host's few states nearest the edge, or nearly all on its nearest dozen, and the edge itself holds some. Two filled orbitals that share one such state evenly count as one. The plane waves reach 430 eV, with the PAW files Cl_GW, Ga_d_GW and O_GW. The undoped host's Fermi surface for that many carriers comes from fine k-meshes of its primitive cell, in the same method, at 0 K, and gives the rigid bands' values. The unfolded band's shift and slope at one pair of k-points then give the values with the dopant, and those with the same carriers in a uniform background in its place. Those points lie away from the array's Bragg planes, on HSE06's surface for the nearest of 0.5, 1, 2 or 3 carriers in the cell. An ordered array also slows an orbital just by mixing in the host's states that it folds nearby, as a random alloy wouldn't. So the slope is divided by that which the same mixture of up to 14 of the nearest would have in the rigid bands. The Fermi level and the edges keep the array's repulsion between those states, except among nearly level ones, whose mean is taken. The optical mass is ne²/ε₀ωp², with ωp unscreened, so a measured plasma edge lies lower by about √ε∞. It has no enhancement by phonons. None of these functionals has the carriers' dynamical screening, which narrows a real doped crystal's gap, and only the hybrid has part of their exchange. The absorption edge is the lowest vertical transition that the carriers don't block, whether or not it's allowed, with no excitons or band tails. The band that holds no carriers is taken to shift as its edge does. The array folds host states near the conduction edge onto each other, and the dopant's self-consistent potential mixes them. The scattering potential is the root-mean-square matrix element between those that first become nearly level, about 1.21 eV from the edge and 0.67 Å⁻¹ apart, times the cell's volume. Where a second band is nearly level at the same wavevector, the mean includes the element with it too, which may be zero by symmetry. In the Born approximation the rate of scattering between them goes as its square. It isn't a mobility, and says nothing of scattering between other states. It's left out where the dopant mixes them strongly with further levels.", "known_error": "The masses missed our check against measured plasma energies: for 10 pairs of host and dopant, HSE06's median error was 32%, and the meta-GGAs' 19 to 34%. In HSE06, Mo in In₂O₃ got no mass, and counts as a miss. P in Ge was within 1%, Sn in In₂O₃ about 10% too light, C in GaAs 45% too heavy, and Nb in SrTiO₃ 65% too light. Two labs' masses for Al in ZnO themselves differ by a factor of 1.8. The rise of the absorption edge, or of the Fermi level over the valence edge, missed our check: for 10 donors in oxides and GaN, HSE06's was always above the measured one, by a median of 0.24 eV, or 82%, and the meta-GGAs' by 0.23 to 0.29 eV. It had the right order in 39 of the 41 pairs of one lab's samples that differ by over 0.05 eV. The gap's narrowing by carriers missed our check: for Si in β-Ga₂O₃ and Zn in GaAs, HSE06 gave only about 12% of that inferred from measurements, and the meta-GGAs about 5%. In our tests on F in ZnO and Al in Si, a cutoff of 620 eV with finer grids moved the meta-GGAs' change of gap, Fermi level and mass by at most 1%. For Al in 54 atoms of Si, a finer k-mesh moved HSE06's by 3%, 1% and under 1%. The array's shape matters. For 147 dopants in two shapes of cell, scaled to one concentration, r²SCAN's change of gap differed by a median of 0.012 eV (28% of it), and for one in ten by over 0.04 eV, or more than its own size. Between two shapes of cell, for 120 donors and acceptors in r²SCAN, the dopant's effect on the Fermi level differed by a median of 0.006 eV (2% of its depth), and for one in ten by over 0.04 eV (9%). Its effect on the mass differed by under 4% of the mass for nine in ten.", "HSE06, a screened hybrid": {"k_mesh": "2×2×2, shifted off Γ", "spin": "It was run without spin.", "outcome": "Each dopant gives 1 free electron to the host's conduction band, or 1.6×10²¹ cm⁻³.", "undoped_gap_eV": 4.149, "gap_change_eV": -0.162, "conduction_edge": {"shift_eV": -0.162, "weight_kept_percent": 98, "on_the_dopant_percent": 1.3}, "valence_edge": {"shift_eV": 0.0, "weight_kept_percent": 93, "on_the_dopant_percent": 3.5}, "free_electrons": {"with_the_dopant": {"fermi_level_above_the_conduction_edge_eV": 1.427, "fermi_level_above_the_valence_edge_eV": 5.415, "absorption_edge's_rise_eV": 1.28, "optical_mass_in_electron_masses": 0.452, "unscreened_plasma_energy_eV": 2.2}, "undoped_in_a_uniform_background": {"gap_change_eV": -0.168, "fermi_level_above_the_conduction_edge_eV": 1.434, "absorption_edge's_rise_eV": 1.28, "optical_mass_in_electron_masses": 0.449, "unscreened_plasma_energy_eV": 2.21}, "undoped_with_rigid_bands": {"fermi_level_above_the_conduction_edge_eV": 1.371, "absorption_edge's_rise_eV": 1.385, "optical_mass_in_electron_masses": 0.465, "optical_mass_by_axis": {"along a": 0.481, "along b": 0.46, "normal to a and b": 0.456}, "unscreened_plasma_energy_eV": 2.17, "states_at_the_fermi_level_per_eV_cm3": 2.2e+21}}, "band_at_the_fermi_surface": {"slope_over_the_undoped_band's": 1.03, "with_only_the_seven_nearest_put_down_to_the_array": 1.03, "with_the_array's_own_slowing": 1.02, "weight_kept_percent": 96, "on_the_dopant_percent": 1.5, "mostly_in_its_shell": "p", "on_the_replaced_atom_when_undoped_percent": 1.5}, "scattering_potential_for_electrons_eV_ang3": 34.0}, "r²SCAN, a meta-GGA": {"k_mesh": "4×4×4, shifted off Γ", "spin": "It was run without spin.", "outcome": "Each dopant gives 1 free electron to the host's conduction band, or 1.6×10²¹ cm⁻³.", "undoped_gap_eV": 2.964, "gap_change_eV": -0.004, "conduction_edge": {"shift_eV": -0.01, "weight_kept_percent": 97, "on_the_dopant_percent": 1.2}, "valence_edge": {"shift_eV": -0.006, "weight_kept_percent": 94, "on_the_dopant_percent": 2.6}, "free_electrons": {"with_the_dopant": {"fermi_level_above_the_conduction_edge_eV": 1.354, "fermi_level_above_the_valence_edge_eV": 4.314, "absorption_edge's_rise_eV": 1.356, "optical_mass_in_electron_masses": 0.487, "unscreened_plasma_energy_eV": 2.12}, "undoped_in_a_uniform_background": {"gap_change_eV": -0.02, "fermi_level_above_the_conduction_edge_eV": 1.364, "absorption_edge's_rise_eV": 1.349, "optical_mass_in_electron_masses": 0.483, "unscreened_plasma_energy_eV": 2.13}, "undoped_with_rigid_bands": {"fermi_level_above_the_conduction_edge_eV": 1.358, "absorption_edge's_rise_eV": 1.363, "optical_mass_in_electron_masses": 0.484, "optical_mass_by_axis": {"along a": 0.501, "along b": 0.479, "normal to a and b": 0.474}, "unscreened_plasma_energy_eV": 2.13, "states_at_the_fermi_level_per_eV_cm3": 2.3e+21}, "rigid_bands'_change_with_spin_orbit_coupling": {"fermi_level's_depth_eV": 0.0, "optical_mass_percent": 0}}, "band_at_the_fermi_surface": {"slope_over_the_undoped_band's": 0.99, "with_only_the_seven_nearest_put_down_to_the_array": 0.99, "with_the_array's_own_slowing": 0.99, "weight_kept_percent": 96, "on_the_dopant_percent": 1.5, "mostly_in_its_shell": "p", "on_the_replaced_atom_when_undoped_percent": 1.5}, "scattering_potential_for_electrons_eV_ang3": 28.0}, "TASK, a meta-GGA made for band gaps": {"k_mesh": "4×4×4, shifted off Γ", "spin": "It was run without spin.", "outcome": "Each dopant gives 1 free electron to the host's conduction band, or 1.6×10²¹ cm⁻³.", "undoped_gap_eV": 4.058, "gap_change_eV": -0.051, "conduction_edge": {"shift_eV": -0.055, "weight_kept_percent": 97, "on_the_dopant_percent": 1.1}, "valence_edge": {"shift_eV": -0.004, "weight_kept_percent": 93, "on_the_dopant_percent": 2.5}, "free_electrons": {"with_the_dopant": {"fermi_level_above_the_conduction_edge_eV": 1.275, "fermi_level_above_the_valence_edge_eV": 5.282, "absorption_edge's_rise_eV": 1.231, "optical_mass_in_electron_masses": 0.496, "unscreened_plasma_energy_eV": 2.1}, "undoped_in_a_uniform_background": {"gap_change_eV": -0.056, "fermi_level_above_the_conduction_edge_eV": 1.288, "absorption_edge's_rise_eV": 1.239, "optical_mass_in_electron_masses": 0.489, "unscreened_plasma_energy_eV": 2.11}, "undoped_with_rigid_bands": {"fermi_level_above_the_conduction_edge_eV": 1.279, "absorption_edge's_rise_eV": 1.285, "optical_mass_in_electron_masses": 0.492, "optical_mass_by_axis": {"along a": 0.517, "along b": 0.482, "normal to a and b": 0.479}, "unscreened_plasma_energy_eV": 2.11, "states_at_the_fermi_level_per_eV_cm3": 2.4e+21}}, "band_at_the_fermi_surface": {"slope_over_the_undoped_band's": 0.99, "with_only_the_seven_nearest_put_down_to_the_array": 0.99, "with_the_array's_own_slowing": 0.98, "weight_kept_percent": 95, "on_the_dopant_percent": 1.4, "mostly_in_its_shell": "p", "on_the_replaced_atom_when_undoped_percent": 1.4}, "scattering_potential_for_electrons_eV_ang3": 36.0}, "LAK, a meta-GGA made for gaps and bonding": {"k_mesh": "4×4×4, shifted off Γ", "spin": "It was run without spin.", "outcome": "Each dopant gives 1 free electron to the host's conduction band, or 1.6×10²¹ cm⁻³.", "undoped_gap_eV": 3.243, "gap_change_eV": 0.013, "conduction_edge": {"shift_eV": 0.005, "weight_kept_percent": 97, "on_the_dopant_percent": 1.1}, "valence_edge": {"shift_eV": -0.009, "weight_kept_percent": 93, "on_the_dopant_percent": 2.2}, "free_electrons": {"with_the_dopant": {"fermi_level_above_the_conduction_edge_eV": 1.332, "fermi_level_above_the_valence_edge_eV": 4.589, "absorption_edge's_rise_eV": 1.35, "optical_mass_in_electron_masses": 0.486, "unscreened_plasma_energy_eV": 2.12}, "undoped_in_a_uniform_background": {"gap_change_eV": -0.009, "fermi_level_above_the_conduction_edge_eV": 1.343, "absorption_edge's_rise_eV": 1.338, "optical_mass_in_electron_masses": 0.482, "unscreened_plasma_energy_eV": 2.13}, "undoped_with_rigid_bands": {"fermi_level_above_the_conduction_edge_eV": 1.339, "absorption_edge's_rise_eV": 1.343, "optical_mass_in_electron_masses": 0.483, "optical_mass_by_axis": {"along a": 0.498, "along b": 0.477, "normal to a and b": 0.475}, "unscreened_plasma_energy_eV": 2.13, "states_at_the_fermi_level_per_eV_cm3": 2.3e+21}}, "band_at_the_fermi_surface": {"slope_over_the_undoped_band's": 0.99, "with_only_the_seven_nearest_put_down_to_the_array": 0.99, "with_the_array's_own_slowing": 0.98, "weight_kept_percent": 96, "on_the_dopant_percent": 1.4, "mostly_in_its_shell": "p", "on_the_replaced_atom_when_undoped_percent": 1.4}, "scattering_potential_for_electrons_eV_ang3": 27.0}, "agreement": "The methods agree on the number of free carriers. At the undoped lattice the gap narrows in HSE06 and TASK, and changes by no more than 0.01 eV in r²SCAN, and widens in LAK. Against the rigid bands', the optical mass changes by no more than 8% in HSE06, r²SCAN, TASK and LAK."}, "repeat_in_a_second_code": {"method": "This case was drawn to be run in PBEsol in both VASP and Quantum ESPRESSO 7.5 (PseudoDojo's norm-conserving potentials, at 90 Ry), on the same structure and k-points. That tests the programs and potentials, and not the functional or our unfolding, since both take VASP's weights. Nor are these strains predictions, as the atoms aren't at rest in PBEsol.", "gap_change_eV": {"VASP": 0.001, "Quantum ESPRESSO": 0.0}, "conduction_band's_slope_over_the_undoped_one's": {"VASP": 0.996, "Quantum ESPRESSO": 0.996, "difference_percent": 0}, "scattering_potential_for_electrons_eV_ang3": {"VASP": 26, "Quantum ESPRESSO": 26, "difference_percent": 0}, "linear_strain_over_the_dopants'_density_ang3": {"VASP": 4.95, "Quantum ESPRESSO": 4.93, "difference_percent": 0}}, "run_times": ["PBEsol bands of the doped cell in Quantum ESPRESSO (60 atoms): 609 s on 32 vCPUs (AMD EPYC).", "PBEsol bands of the undoped cell in Quantum ESPRESSO (60 atoms): 692 s on 32 vCPUs (AMD EPYC)."]}